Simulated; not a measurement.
{"formula": "TlGaTe2", "space_group": "I4/mcm", "property": "the elastic constants, and the bulk, shear and Young's moduli, in HSE06+D3", "method": {"name": "small strains in HSE06, starting from the crystal as relaxed in HSE06+D3", "program": "dft", "run_in": "HSE06+D3", "as_run": ["There are no elastic constants in HSE06+D3. No k-mesh that a hybrid can take was found to suit all the strained cells."], "in_general": "The crystal is relaxed in HSE06, with D3 dispersion if its ground state is in HSE06+D3 or has layers, chains or molecules, and strained slightly along each independent direction, in its magnetic order. Each cell's atoms are relaxed on a coarse k-mesh, and r²SCAN's change of stress on a fine one corrects for that, except in magnetic, correlated or nearly gapless insulators. The moduli are Hill's means at 0 K. The DFT code relaxes the crystal and each strained cell's atoms, and gives the stresses. Our own scripts combine them and fit the constants."}, "structure": {"cell": {"a": 8.269, "c": 6.736}, "sites": [["Tl", "4a", 0, 0, 0.25], ["Ga", "4b", 0, 0.5, 0.25], ["Te", "8h", 0.1727, 0.6727, 0]], "relaxed_in": "HSE06+D3", "starting_structure": "a measured one from the Crystallography Open Database"}, "values": {"bulk_modulus_in_HSE06+D3_in_GPa": null, "shear_modulus_in_HSE06+D3_in_GPa": null, "Young's_modulus_in_HSE06+D3_in_GPa": null}, "notes_on_the_results": {"notes": ["There are no elastic constants in HSE06+D3. No k-mesh that a hybrid can take was found to suit all the strained cells."]}, "run_times": {"this_calculation": ["r²SCAN+rVV10 relaxation in a fixed cell for the elastic constants, 5 runs (8 atoms, 6×6×6 k-mesh): from 7 s (3 steps) to 69 s (4 steps) on 16 vCPUs, summing to 2.9 min."]}}